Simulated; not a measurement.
{"formula": "V6O13", "space_group": "C2/m", "property": "the elastic constants, and the bulk, shear and Young's moduli, in HSE06", "method": {"name": "small strains in HSE06, starting from the crystal as relaxed in HSE06", "program": "dft", "run_in": "HSE06", "in_general": "The crystal is relaxed in HSE06, with D3 dispersion if its ground state is in HSE06+D3 or has layers, chains or molecules, and strained slightly along each independent direction, in its magnetic order. Each cell's atoms are relaxed on a coarse k-mesh, and r²SCAN's change of stress on a fine one corrects for that, except in magnetic, correlated or nearly gapless insulators. The moduli are Hill's means at 0 K. The DFT code relaxes the crystal and each strained cell's atoms, and gives the stresses. Our own scripts combine them and fit the constants.", "caveats": ["Those differ slightly, which adds to the error of any difference between the runs, and can by itself fail a check."]}, "caution": "Some of these results are doubtful; see the notes after them.", "values": {"bulk_modulus_in_HSE06_in_GPa": null, "shear_modulus_in_HSE06_in_GPa": null, "Young's_modulus_in_HSE06_in_GPa": null}, "structure": {"cell": {"a": 11.895, "b": 3.639, "c": 10.167, "beta": 100.92}, "sites": [["V", "4i", 0.0859, 0, 0.6415], ["V", "4i", 0.1471, 0, 0.0044], ["V", "4i", 0.2147, 0, 0.3634], ["O", "2a", 0, 0, 0], ["O", "4i", 0.0581, 0, 0.4039], ["O", "4i", 0.1129, 0, 0.8032], ["O", "4i", 0.1774, 0, 0.1998], ["O", "4i", 0.2457, 0, 0.59], ["O", "4i", 0.3205, 0, 0.9989], ["O", "4i", 0.3814, 0, 0.3833]], "relaxed_in": "HSE06", "starting_structure": "a measured one from the Crystallography Open Database"}, "notes_on_the_results": {"notes": ["There are no reliable elastic constants in HSE06. A strained cell lies 7.7 meV per atom lower than it would if its stress were linear in the strain, so the stresses give no reliable elastic constants. That can happen where a strain lets an open shell's orbitals or spins settle into another state, or where the crystal is near an instability.", "A linear fit to the stresses all the same gives, in GPa, C₁₁ = 308, C₁₂ = 101, C₁₃ = 92.4, C₂₂ = 293, C₂₃ = 101, C₃₃ = 247, C₄₄ = 61.3, C₅₅ = 67.1, C₆₆ = 17.3, C₁₅ = 2.1, C₂₅ = −1.1, C₃₅ = 11.7, C₄₆ = 9.7 (atoms relaxed under strains of about 2%, x along a and y in the plane of a and b). Hill's mean of those gives a bulk modulus of 159 GPa and a shear modulus of 54.1 GPa. These numbers may be far off, and don't count as results."]}, "run_times": {"this_calculation": ["r²SCAN relaxation in a fixed cell for the elastic constants, 9 runs (19 atoms, 1,350 k-points, spin-polarised): from 8.0 min (7 steps) to 35 min (8 steps) on 16 vCPUs (AMD EPYC), summing to 2.5 h.", "HSE06 relaxation in a fixed cell for the elastic constants, 6 runs (19 atoms, 24 k-points, spin-polarised): from 8.7 min (5 steps) to 25 min (8 steps) on 16 vCPUs, summing to 96 min.", "HSE06 relaxation in a fixed cell for the elastic constants, 3 runs (19 atoms, 24 k-points, spin-polarised): from 97 s (10 steps) to 3.4 min (16 steps) on 16 vCPUs (AMD EPYC), summing to 6.8 min.", "r²SCAN single point for the elastic constants, 16 runs (19 atoms, spin-polarised): from 10 s (24 k-points) to 14 s (36 k-points) on 4 vCPUs (AMD EPYC), summing to 3.1 min.", "r²SCAN single point for the elastic constants (19 atoms, 36 k-points, spin-polarised): 17 s on 16 vCPUs (AMD EPYC).", "r²SCAN single point for the elastic constants, 9 runs (19 atoms, 1,350 k-points, spin-polarised): 2.0 to 5.8 min each on 16 vCPUs, summing to 32 min.", "HSE06 single point for the elastic constants, 5 runs (19 atoms, 36 k-points, spin-polarised): 2.0 to 5.4 min each on 16 vCPUs, summing to 15 min.", "HSE06 single point for the elastic constants, 3 runs (19 atoms, 36 k-points, spin-polarised): 58 s to 1.7 min each on 16 vCPUs (AMD EPYC), summing to 4.1 min.", "Together these used 81 vCPU-hours."]}}